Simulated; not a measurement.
{"formula": "La4GeS2", "space_group": "Cmcm", "property": "a calculation that gave no result", "of": {"calculation": "magnetocrystalline anisotropy", "settings": {"functional": "r2SCAN", "self-consistent": false}}, "method": {"name": "magnetocrystalline anisotropy, for the crystal as relaxed in r²SCAN+rVV10", "program": "dft"}, "caution": "The crystal's structure or ground state is in some doubt; see the notes after the results.", "structure": {"cell": {"a": 4.229, "b": 13.515, "c": 14.012}, "sites": [["La", "4a", 0, 0, 0], ["La", "4c", 0, 0.4467, 0.25], ["La", "8f", 0, 0.2735, 0.622], ["Ge", "4c", 0, 0.1085, 0.25], ["S", "8f", 0, 0.3643, 0.0615]], "relaxed_in": "r²SCAN+rVV10", "starting_structure": "a calculated one from the Alexandria database"}, "ground_state": {"method": "r²SCAN+rVV10", "program": "dft", "energy_above_hull_meV_per_atom": 56, "magnetic_order": "ferromagnetic", "kind_of_order_is_decided_in_this_method": false}, "notes_on_the_results": {"notes": ["The anisotropy is not settled, since the spins' response to spin–orbit coupling could not be solved.", "The remaining notes are on the crystal's structure and ground state.", "The magnetic order is undecided, since a rougher run with opposed spins, which are slight within the atomic spheres, ended near or below parallel spins and wasn't followed up. DFT often gives a metal weak moments that the real one lacks, so this one's may not be real."]}, "run_times": {"this_calculation": ["r²SCAN single point with force-theorem magnetic anisotropy, stopped by an error, 2 runs (14 atoms, 96 k-points, spin-polarised): 1.7 to 3.2 min each on 16 vCPUs (AMD EPYC)."]}}